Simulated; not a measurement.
{"material": "amorphous Ta₇₂Ba₂₈ oxide", "nominal_atomic_percent": {"Ba": 9.09, "O": 67.53, "Ta": 23.38}, "how_its_cells_were_made": "The learned potential PET-MAD-S 1.6 cooled 6 melts of about 103 atoms (starting temperature 4200 to 4500 K) at 93 to 99 K/ps, with its pressure corrected to DFT's, to 45% of their starting temperature, and then to 300 K in a few ps. VASP, in r²SCAN+rVV10 without spin, then relaxed each glass's atoms and volume at 0 K. Springs kept the hot anions from pairing. So fast a quench leaves more disorder than a real glass has, and the composition may really crystallise or unmix.", "cells": 6, "density": {"method": "The volume that VASP's r²SCAN+rVV10 gave after the learned potential's quench.", "known_error": "It was 4% from the measured density (root mean square) in 45 oxide glasses and dense films.", "g_per_cm3": 7.15}, "thermal_conductivity": {"method": "Calculated by the harmonic theory of Allen and Feldman, in r²SCAN+rVV10 without spin, by our plane-wave PAW DFT code. That relaxed each cell's atoms again at its volume, to 0.003 eV/Å, and found its force constants by perturbation theory, at 500 eV and Γ. They were interpolated to 4×4×4 wavevectors, with the long-ranged forces of the Born charges. A mode's diffusivity sums its couplings to the others by the heat flux, and we gave that sum's delta function a Gaussian's standard deviation of 0.94 to 0.98 meV, which is four spacings of the lower half of the modes. The modes have Bose–Einstein statistics, and the structure is frozen at every temperature. Anharmonicity, the long free paths of sound waves, any electrons' heat and a film's interfaces are left out.", "known_error": "It usually reads low, and it failed its check on films. For about 55 bulk oxide glasses at room temperature, it gave a median 0.8 of the measured value, and 0.65 to 1.1 for eight in ten. About a quarter of those were measured as diffusivities, which we multiplied by our own heat capacities. For 19 oxide and nitride films the median was 0.8 too, but that range was 0.5 to 1.6, and it predicted the changes between one laboratory's films no better than assuming none. In–Zn and In–Ga–Zn oxides read 0.45 to 0.75, and no oxide of Hf or Zr could be checked. Other temperatures are nearly unchecked, and the cold values can be much lower still, as Si₃N₄'s was at 100 K.", "numerical_tests": "In tests on three to fourteen oxide cells each, other k-points, a higher cutoff or HSE06 moved the value at 300 K by under 2%. Twice the atoms moved Al₂O₃'s by 2%, and SiO₂'s by −1 ± 8%. VASP's force constants, with our own sum, agreed within 3% in two cells.", "at_300_k_w_per_m_k": 0.537, "its_standard_error_over_the_cells": 0.02, "by_cell_at_300_k_w_per_m_k": {"1": 0.551, "2": 0.584, "3": 0.526, "4": 0.55, "5": 0.458, "6": 0.552}, "thermal_diffusivity_at_300_k_mm2_per_s": 0.259, "by_temperature_w_per_m_k": {"100 K": 0.303, "150 K": 0.39, "200 K": 0.454, "250 K": 0.502, "300 K": 0.537, "400 K": 0.583, "500 K": 0.61, "600 K": 0.626}}, "minimum_thermal_conductivity": {"method": "Cahill and Pohl's formula, for comparison, with the speeds of sound from Voigt's averages of VASP's r²SCAN+rVV10 elastic constants. For those a learned potential proposed how the ions follow a strain.", "known_error": "For about 75 oxides and nitrides, the value at 300 K was a median 1.0 times the measured one, and 0.7 to 1.6 for eight in ten. Such cells' Young's moduli average about a fifth under the measured ones, so the speeds are probably a tenth low.", "longitudinal_and_transverse_speeds_km_per_s": [3.74, 1.92], "at_300_k_w_per_m_k": 0.65, "at_high_temperature_w_per_m_k": 0.69}, "thermodynamics": {"method": "Our harmonic sums over the same r²SCAN+rVV10 modes of our DFT code, at constant volume.", "known_error": "They weren't checked against measurements. They leave out anharmonicity, expansion, the glass transition and the configurational entropy.", "heat_capacity_j_per_g_k": {"100 K": 0.14, "150 K": 0.194, "200 K": 0.235, "250 K": 0.266, "300 K": 0.289, "400 K": 0.32, "500 K": 0.338, "600 K": 0.35}, "vibrational_entropy_at_300_k_j_per_k_and_mole_of_atoms": 22.9, "zero_point_energy_mev_per_atom": 66.4}, "vibrations": {"method": "Our sums over the same harmonic r²SCAN+rVV10 modes and Allen–Feldman diffusivities of our DFT code, with the cells pooled. A participation ratio is 1 where all atoms share a mode's energy equally.", "known_error": "They weren't checked against measurements. In four cells of various glasses, VASP's wavenumbers agreed within about 5 cm⁻¹ (root mean square). So small a cell describes the lowest band poorly, and overstates a localised mode's participation ratio.", "columns": ["per cent of the modes", "their mean diffusivity in mm²/s", "per cent of the conductivity at 300 K", "their mean participation ratio at Γ", "per cent of the infrared intensity at Γ, by the Born charges of every cell"], "by_wavenumber_per_cm": {"0 to 50": [4.1, 0.548, 11.2, 0.21, 0.2], "50 to 100": [11.8, 0.35, 20.7, 0.22, 1.1], "100 to 150": [10.3, 0.279, 14.2, 0.29, 2.4], "150 to 200": [8.6, 0.202, 8.3, 0.35, 2.8], "200 to 250": [7.9, 0.204, 7.4, 0.33, 4.3], "250 to 300": [7.3, 0.232, 7.5, 0.33, 8.0], "300 to 350": [6.4, 0.243, 6.5, 0.31, 9.1], "350 to 400": [6.2, 0.228, 5.5, 0.28, 6.8], "400 to 450": [5.6, 0.197, 4.0, 0.24, 6.3], "450 to 500": [4.9, 0.167, 2.8, 0.18, 6.4], "500 to 550": [3.5, 0.163, 1.7, 0.14, 7.2], "550 to 600": [3.6, 0.196, 2.0, 0.13, 10.0], "600 to 650": [3.7, 0.219, 2.0, 0.16, 9.6], "650 to 700": [3.7, 0.238, 2.0, 0.18, 9.7], "700 to 750": [3.0, 0.263, 1.6, 0.19, 6.5], "750 to 800": [2.1, 0.318, 1.2, 0.19, 4.6], "800 to 850": [2.4, 0.201, 0.8, 0.16, 1.9], "850 to 900": [2.9, 0.142, 0.6, 0.13, 2.1], "900 to 950": [1.9, 0.086, 0.2, 0.1, 0.9], "950 to 1000": [0.3, 0.022, 0.0, 0.06, 0.2]}}, "dielectric_response": {"method": "Perturbation theory in r²SCAN+rVV10 by our DFT code, on a shifted 2×2×2 mesh, with the ions' part from the harmonic modes at Γ. One soft mode can dominate that part in a cell, so these are medians over every cell.", "known_error": "These weren't themselves checked against measurements. In 356 oxide cells both constants were a median 2% above those of a method in VASP, whose static constant erred by about 25% against measured oxides. That one was 1.6 to 1.8 times too high for five of nine films with much La or Zr, and only 0.4 to 0.6 of the four highest measured constants, those of Nb₂O₅, SrTa₂O₆, LaLuO₃ and a bismuth borate.", "electronic_dielectric_constant": 3.88, "static_dielectric_constant": 16.9, "mean_born_charges_e": {"Ba": 2.88, "O": -2.33, "Ta": 5.61}}, "run_times": ["r²SCAN+rVV10 relaxation, perturbation theory with a field and Allen–Feldman sums in our DFT code, 6 runs (102 to 104 atoms): 660 to 865 s each on 16 vCPUs (AMD EPYC, Intel Xeon)."]}